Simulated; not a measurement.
{"formula": "LiTaO3", "space_group": "R3c", "property": "a dopant's or impurity's charge states, levels and formation energy", "of": {"defect": "As on O's site"}, "series": ["Guests on O's site in LiTaO3 (R3c)", "As on O's site in different crystals"], "results": {"r²SCAN": {"method": {"name": "r²SCAN supercell at one k-point, searched from several starting structures in PBEsol, with more supplied afterwards, corrected for its size, and set against HSE06's band edges, with the energies of the states that are stable or nearly so from a larger supercell of 190 atoms", "program": "VASP 6.6.1 for the supercells and the alignment of the band edges, and our DFT code for the host's permittivities, gap in HSE06 and competing phases, with our own scripts for the search, the relaxations and the size correction", "known_error": "As it's run here, 23 levels of single acceptors were 0.20 eV from measured ones on average, or 48% of their mean depth, and mostly too deep. It gave no value for 1 more, which may be the harder ones. The tests of the method as it's run here weren't blind: the calculation, and our rules for which values count, were refined after results on those cases had been seen, though nothing was fitted to them. With earlier builds and no larger supercell, a blind test missed our pass mark on 15 acceptors, whose depths were 0.20 eV from measured ones on average (75% of the mean depth), and mostly too large. Formation energies were checked only for 8 interstitial 3d metals in Si, and were 0.43 eV (16%) from measured ones on average, and mostly too low.", "formation_energies": "They are VASP's, all lowered by 0.21 eV, which is our DFT code's difference from it on single points at a charge of +5, each with its own elements. That is because VASP's PAW files here are lighter."}, "values": {"host_band_gap_in_HSE06_eV": 5.44, "stable_charges": [5, 3, 1, -1], "further_charges_may_be_stable": true, "transition_levels": [{"charges": "+5/+3", "above_valence_band_eV": 2.92, "below_conduction_band_eV": 2.52}, {"charges": "+3/+1", "above_valence_band_eV": 3.83, "below_conduction_band_eV": 1.6}, {"charges": "+1/-1", "above_valence_band_eV": 3.94, "below_conduction_band_eV": 1.5}], "formation_energy_with_fermi_level_at_valence_band_top_eV": {"+5": -12.81, "+4": -9.83, "+3": -6.97, "+2": -2.63, "+1": 0.69, "0": 4.66, "-1": 8.57}, "formation_energy_with_fermi_level_in_mid_gap_eV": null, "growth_for_these_energies": {"favours_the_defect": "most", "chemical_potentials_from_elements_at_0_K_eV": {"As": 0.0, "O": -3.86}, "in_equilibrium_with": ["elemental As", "solid TaAs₂ from the Materials Project", "solid Li₃TaO₄ from the Materials Project"]}, "capture_of_a_carrier": {"charge_before": -1, "captures": "hole", "zero_phonon_line_eV": 3.92, "relaxation_energy_eV": 1.1, "mean_phonon_energy_meV": 53, "huang_rhys_factor": 20.9, "emission_peak_if_radiative_eV": 2.81, "emission_width_at_300_K_eV": 0.65}}, "bader_charges": {"method": "Bader's partition of r²SCAN's density in our DFT code, on VASP's structures and spins, in units of e. They are usually much smaller than formal charges.", "by_the_cell's_charge": {"+5": {"guest": 1.73, "atom_that_it_replaces": -1.32, "nearest_neighbours": [{"element": "O", "count": 4, "mean_charge": -1.28, "in_the_perfect_crystal": -1.32}]}, "+3": {"guest": 0.91, "atom_that_it_replaces": -1.32, "nearest_neighbours": [{"element": "O", "count": 2, "mean_charge": -1.25, "in_the_perfect_crystal": -1.32}]}, "+1": {"guest": -0.27, "atom_that_it_replaces": -1.32, "nearest_neighbours": [{"element": "Li", "count": 1, "mean_charge": 0.88, "in_the_perfect_crystal": 0.91}, {"element": "O", "count": 1, "mean_charge": -1.31, "in_the_perfect_crystal": -1.32}]}, "−1": {"guest": -1.19, "atom_that_it_replaces": -1.32, "nearest_neighbours": [{"element": "Li", "count": 2, "mean_charge": 0.89, "in_the_perfect_crystal": 0.91}, {"element": "Ta", "count": 3, "mean_charge": 2.82, "in_the_perfect_crystal": 3.05}]}}}, "second_code": {"method": "Our DFT code repeated the stable states in r²SCAN as single points on VASP's structures and spins, with its own PAW files and its own energies of the elements. It then searched each for a lower electronic state, with the spin free and the atoms held. The structures, the band edges, any change in a larger supercell and any hydrogen-like estimate are taken from the first calculation, so those aren't checked.", "levels_above_valence_band": {"(+5/+3)": {"VASP_eV": 2.92, "dft_eV": 2.93, "difference_as_percent_of_the_gap": 0.2}, "(+3/+1)": {"VASP_eV": 3.83, "dft_eV": 3.86, "difference_as_percent_of_the_gap": 0.5}, "(+1/−1)": {"VASP_eV": 3.94, "dft_eV": 3.95, "difference_as_percent_of_the_gap": 0.2}}, "search_by_charge": {"+5": "It found no state more than 0.05 eV lower.", "+3": "It found no state more than 0.05 eV lower.", "+1": "It found no state more than 0.05 eV lower.", "−1": "It found no state more than 0.05 eV lower."}}, "g0w0": {"method": "Our DFT code ran G₀W₀ from r²SCAN, without spin–orbit coupling, on the host's own cell, with a k-mesh of 3×3×3, and on the defect's closed shells, with the supercell's 80 sites and one k-point. A closed shell's quasiparticle gives the level with the atoms held, and our own code corrects that for the cell's size, taking its charge as a point. VASP's energy of the relaxation that follows is added where an electron leaves, and subtracted where one arrives. A level that takes several electrons at once is the mean of its steps. These levels weren't converged in the cell's size or checked against measurements, and a d or f level can depend strongly on the functional from which G₀W₀ starts.", "host's_gap_eV": 5.8, "levels": {"(+5/+3)": {"r²SCAN's_level_as_percent_of_HSE06's_gap": 54, "G₀W₀'s_level_above_its_valence_band_eV": 3.04, "as_percent_of_its_gap": 52, "steps": [{"from_charge": 5, "to_charge": 4, "G₀W₀'s_level_with_the_atoms_held_eV": 4.77, "change_in_a_larger_supercell_eV": 0.14}, {"from_charge": 3, "to_charge": 4, "G₀W₀'s_level_with_the_atoms_held_eV": 1.95, "change_in_a_larger_supercell_eV": -0.08}]}, "(+1/−1)": {"r²SCAN's_level_as_percent_of_HSE06's_gap": 72, "G₀W₀'s_level_above_its_valence_band_eV": 4.16, "as_percent_of_its_gap": 72, "steps": [{"from_charge": 1, "to_charge": 0, "G₀W₀'s_level_with_the_atoms_held_eV": 5.48, "r²SCAN's_relaxation_energy_eV": 1.16, "change_in_a_larger_supercell_eV": -0.06}, {"from_charge": -1, "to_charge": 0, "G₀W₀'s_level_with_the_atoms_held_eV": 2.99, "r²SCAN's_relaxation_energy_eV": 1.1, "change_in_a_larger_supercell_eV": -0.04}]}}}}, "HSE06": {"method": {"name": "HSE06 supercell at one k-point, with the atoms relaxed from where r²SCAN left them after a search in PBEsol, and from the structures that were supplied afterwards, and corrected for its size, with r²SCAN's changes of energy in a larger supercell of 190 atoms", "program": "Our DFT code, after the semilocal runs in VASP 6.6.1, with our own scripts for the search, the relaxations and the size correction", "known_error": "As it's run here, 22 levels of single acceptors were 0.12 eV from measured ones on average, or 29% of their mean depth. It gave no value for 2 more, which may be the harder ones. The tests of the method as it's run here weren't blind: the calculation, and our rules for which values count, were refined after results on those cases had been seen, though nothing was fitted to them."}, "values": {"host_band_gap_eV": 5.43, "stable_charges": [5, 3, 1, -1], "further_charges_may_be_stable": true, "transition_levels": [{"charges": "+5/+3", "above_valence_band_eV": 2.92, "below_conduction_band_eV": 2.51}, {"charges": "+3/+1", "above_valence_band_eV": 3.92, "below_conduction_band_eV": 1.5}, {"charges": "+1/-1", "above_valence_band_eV": 4.05, "below_conduction_band_eV": 1.38}]}}, "DD-RSH-CAM": {"method": {"name": "DD-RSH-CAM supercell at one k-point, with the atoms relaxed from where r²SCAN left them after a search in PBEsol, and from the structures that were supplied afterwards, and corrected for its size, with r²SCAN's changes of energy in a larger supercell of 190 atoms", "program": "Our DFT code, after the semilocal runs in VASP 6.6.1, with our own scripts for the search, the relaxations and the size correction", "known_error": "As it's run here, 20 levels of single acceptors were 0.53 eV from measured ones on average, or 122% of their mean depth, and mostly too deep. We count that as a miss. It gave no value for 4 more, which may be the harder ones. The tests of the method as it's run here weren't blind: the calculation, and our rules for which values count, were refined after results on those cases had been seen, though nothing was fitted to them."}, "values": {"host_band_gap_eV": 6.54, "stable_charges": [5, 3, 1, -1], "further_charges_may_be_stable": true, "transition_levels": [{"charges": "+5/+3", "above_valence_band_eV": 3.64, "below_conduction_band_eV": 2.91}, {"charges": "+3/+1", "above_valence_band_eV": 4.74, "below_conduction_band_eV": 1.8}, {"charges": "+1/-1", "above_valence_band_eV": 4.83, "below_conduction_band_eV": 1.71}]}}}, "explaining_quantities": {"about": "These are for the first supercell, and the charges that came out stable, except those whose energy is only an estimate. Each functional relaxes from the last one's structure, and stops once it's predicted to gain under 8 meV more (16 in r²SCAN, after its first step), so distances may be a few hundredths of an Å off its own minimum, or still the last one's. One k-point can split bonds that should be equal, by as much as 6% for a soft centre in a narrow gap, and so a splitting of that size doesn't show a real distortion. A guest's move off its site may be false too. Orbitals are Kohn–Sham ones at the supercell's one k-point, which misses the band edges, and count from that functional's own valence-band top with no correction for the cell's charge, so they aren't transition levels. The nearest atoms needn't all be bonded.", "host_band_edges_on_r²SCAN's_structure_with_the_mean_potentials_aligned": {"r²SCAN": {"valence_band_top_eV": 0.0, "conduction_band_bottom_eV": 4.33}, "HSE06": {"valence_band_top_eV": -0.72, "conduction_band_bottom_eV": 4.71}}, "host_static_permittivity_in_r²SCAN_principal_values": [34.2, 39.5, 39.5], "r²SCAN": {"moments_and_shares": "within VASP's atomic spheres", "nearest_atoms_of_the_replaced_atom_Å": {"Ta": [1.92, 2.06], "Li": [2.03, 2.27]}, "by_charge": {"+5": {"nearest_atoms_Å": {"O": [1.9, 2.0, 2.23]}, "largest_move_of_a_host_atom_Å": 3.06, "the_cell's_moment_μB": 0, "highest_filled_orbital": {"eV": 0.2, "percent_on_the_guest": 20}, "lowest_empty_orbital": {"eV": 3.83, "percent_on_the_guest": 26}}, "+3": {"nearest_atoms_Å": {"O": [1.8, 2.64], "Ta": [2.62]}, "guest_off_its_site_Å": 1.27, "largest_move_of_a_host_atom_Å": 1.6, "the_cell's_moment_μB": 0, "highest_filled_orbital": {"eV": 2.07, "percent_on_the_guest": 29}, "lowest_empty_orbital": {"eV": 4.29, "percent_on_the_guest": 1}}, "+1": {"nearest_atoms_Å": {"O": [1.97], "Li": [2.27, 2.54], "Ta": [2.52]}, "guest_off_its_site_Å": 0.74, "largest_move_of_a_host_atom_Å": 0.74, "the_cell's_moment_μB": 0, "highest_filled_orbital": {"eV": 2.27, "percent_on_the_guest": 47}, "lowest_empty_orbital": {"eV": 4.16, "percent_on_the_guest": 12}}, "-1": {"nearest_atoms_Å": {"Li": [2.27, 2.51], "Ta": [2.38, 2.46], "O": [2.8]}, "guest_off_its_site_Å": 0.62, "largest_move_of_a_host_atom_Å": 0.72, "the_cell's_moment_μB": 0, "highest_filled_orbital": {"eV": 2.6, "percent_on_the_guest": 40}, "lowest_empty_orbital": {"eV": 4.41, "percent_on_the_guest": 0}}}}, "HSE06": {"moments_and_shares": "Hirshfeld's and Voronoi's, in our DFT code", "nearest_atoms_of_the_replaced_atom_Å": {"Ta": [1.91, 2.06], "Li": [2.05, 2.28]}, "by_charge": {"+5": {"nearest_atoms_Å": {"O": [1.89, 1.98, 2.22]}, "guest_off_its_site_Å": 1.82, "largest_move_of_a_host_atom_Å": 3.06, "the_cell's_moment_μB": 0, "highest_filled_orbital": {"eV": 0.44, "percent_on_the_guest": 28}, "lowest_empty_orbital": {"eV": 4.97, "percent_on_the_guest": 22}}, "+3": {"nearest_atoms_Å": {"O": [2.64], "Ta": [2.61]}, "guest_off_its_site_Å": 1.29, "largest_move_of_a_host_atom_Å": 1.6, "the_cell's_moment_μB": 0, "highest_filled_orbital": {"eV": 2.44, "percent_on_the_guest": 36}, "lowest_empty_orbital": {"eV": 5.45, "percent_on_the_guest": 1}}, "+1": {"nearest_atoms_Å": {"O": [1.95], "Li": [2.26, 2.54], "Ta": [2.52]}, "guest_off_its_site_Å": 0.78, "largest_move_of_a_host_atom_Å": 0.74, "the_cell's_moment_μB": 0, "highest_filled_orbital": {"eV": 2.63, "percent_on_the_guest": 47}, "lowest_empty_orbital": {"eV": 5.34, "percent_on_the_guest": 14}}, "-1": {"nearest_atoms_Å": {"Li": [2.28, 2.5], "Ta": [2.39, 2.44], "O": [2.8, 2.84]}, "guest_off_its_site_Å": 0.63, "largest_move_of_a_host_atom_Å": 0.71, "the_cell's_moment_μB": 0, "highest_filled_orbital": {"eV": 2.99, "percent_on_the_guest": 44}, "lowest_empty_orbital": {"eV": 5.55, "percent_on_the_guest": 1}}}}, "DD-RSH-CAM": {"moments_and_shares": "Hirshfeld's and Voronoi's, in our DFT code", "nearest_atoms_of_the_replaced_atom_Å": {"Ta": [1.91, 2.06], "Li": [2.06, 2.28]}, "by_charge": {"+5": {"nearest_atoms_Å": {"O": [1.88, 1.96, 2.22]}, "guest_off_its_site_Å": 1.87, "largest_move_of_a_host_atom_Å": 3.07, "the_cell's_moment_μB": 0, "highest_filled_orbital": {"eV": 0.82, "percent_on_the_guest": 34}, "lowest_empty_orbital": {"eV": 6.18, "percent_on_the_guest": 20}}, "+3": {"nearest_atoms_Å": {"O": [2.67], "Ta": [2.61]}, "guest_off_its_site_Å": 1.31, "largest_move_of_a_host_atom_Å": 1.6, "the_cell's_moment_μB": 0, "highest_filled_orbital": {"eV": 2.81, "percent_on_the_guest": 38}, "lowest_empty_orbital": {"eV": 6.58, "percent_on_the_guest": 1}}, "+1": {"nearest_atoms_Å": {"O": [1.91], "Li": [2.27, 2.54], "Ta": [2.53]}, "guest_off_its_site_Å": 0.81, "largest_move_of_a_host_atom_Å": 0.76, "the_cell's_moment_μB": 0, "highest_filled_orbital": {"eV": 3.1, "percent_on_the_guest": 48}, "lowest_empty_orbital": {"eV": 6.54, "percent_on_the_guest": 10}}, "-1": {"nearest_atoms_Å": {"Li": [2.29, 2.52], "Ta": [2.4, 2.48, 2.84], "O": [2.78, 2.83]}, "guest_off_its_site_Å": 0.67, "largest_move_of_a_host_atom_Å": 0.71, "the_cell's_moment_μB": 0, "highest_filled_orbital": {"eV": 3.36, "percent_on_the_guest": 46}, "lowest_empty_orbital": {"eV": 6.68, "percent_on_the_guest": 1}}}}}, "structure": {"host": {"relaxed_in": "r²SCAN", "relaxed_by": "our DFT code", "cell": {"a": 5.137, "c": 13.801}, "sites": [["Li", "6a", 0, 0, 0], ["Ta", "6a", 0, 0, 0.2171], ["O", "18b", 0.0471, 0.3436, 0.286]], "starting_structure": "a measured one from the Crystallography Open Database"}, "defect_in_r²SCAN": {"supercell_vectors_Å": [[5.137, -8.898, 0.0], [-5.137, -8.898, 0.0], [-5.137, -2.966, -9.201]], "the_16_nearest_atoms_from_the_guest_by_charge_Å": {"+5": [["O", -1.17, -1.37, -0.47], ["O", -1.07, 1.49, -0.45], ["O", 0.35, -1.2, 1.56], ["O", 0.7, 1.31, 1.66], ["O", -1.85, 0.2, 1.76], ["O", 1.3, -2.62, -0.55], ["O", 1.44, 2.69, -0.53], ["Ta", -0.26, -3.0, 0.76], ["Ta", 2.48, 1.72, 0.9], ["Ta", -0.27, 0.08, 3.14], ["O", 0.81, -1.2, -2.81], ["Li", -2.83, -1.35, 0.81], ["O", 0.44, 1.6, -2.85], ["Ta", -2.86, 1.6, 0.81], ["Ta", 2.46, -1.62, -1.72], ["Ta", -0.16, 3.05, -1.54]], "+3": [["O", 1.69, 0.42, -0.43], ["O", -0.78, 1.54, -0.51], ["Ta", 0.08, 0.32, 2.6], ["O", 1.14, -1.18, 2.06], ["O", -1.75, 0.18, 2.06], ["Li", 2.63, -1.14, 0.42], ["Li", 0.08, 0.36, -2.89], ["O", 0.83, 1.96, 2.04], ["Li", -2.68, -1.14, 0.48], ["Ta", 0.19, -2.74, -1.47], ["O", 1.04, -1.34, -2.67], ["Li", 0.11, 3.16, 0.31], ["O", 1.72, -2.8, -0.31], ["O", -1.87, 0.37, -2.69], ["Ta", -2.53, 1.82, -1.34], ["Ta", 2.66, 1.83, -1.33]], "+1": [["O", -0.4, 1.06, -1.61], ["Li", -1.97, -0.32, 1.09], ["Ta", 1.45, -1.89, -0.81], ["Li", 1.56, 1.32, -1.5], ["Ta", 1.31, 1.44, 1.7], ["O", -0.21, -1.68, -2.23], ["O", 0.34, 2.79, 0.42], ["O", -2.37, 1.58, 0.32], ["O", -0.64, -1.52, 2.51], ["O", 0.34, -2.98, 0.29], ["O", -0.26, 1.23, 2.76], ["O", -2.29, -1.99, 0.3], ["O", 2.27, -0.42, -2.03], ["Ta", -1.26, 2.86, -0.59], ["O", 2.84, 1.53, 0.28], ["Ta", -1.25, -0.31, -2.99]], "-1": [["Li", -2.07, -0.35, 0.87], ["Ta", 1.24, -1.83, -0.86], ["Ta", 1.26, 1.33, 1.64], ["Li", 1.32, 1.17, -1.79], ["O", -0.71, 1.38, -2.32], ["O", 0.34, 2.82, 0.35], ["O", -0.34, -1.69, -2.31], ["Ta", -1.18, 2.55, -0.72], ["O", -2.52, 1.51, 0.2], ["O", -0.34, 1.16, 2.71], ["O", -0.75, -1.68, 2.5], ["O", 2.17, -0.51, -2.18], ["O", -2.36, -2.04, 0.17], ["O", 0.2, -3.13, 0.15], ["O", 2.79, 1.42, 0.23], ["O", 2.2, -0.07, 2.5]]}}}, "notes": {"on all the methods": ["Charges from +5 to −1 were calculated, in a supercell of 80 atoms whose images lie 10.3 Å apart. There, at one mean-value k-point, away from Γ, VASP relaxed 114 defect structures with PBEsol, and then, with r²SCAN, the best at each charge that the defect held. A relaxation stops, often at its first step in the second functional, once it is predicted to gain under 4 meV more in the first or 8 meV in the second (16 after its first step), and that gain is counted. One that runs out of steps may have up to 50 meV left. The size correction (after Kumagai and Oba) uses a static permittivity of 34 to 39 by axis. Of the structures in PBEsol, 44 began from random distortions, at charges of +3, +2, +1, 0 and −1. Where PBEsol left other forms near the best there, the lowest few were relaxed in r²SCAN too. Last, seven in PBEsol began from the best structure of a nearby charge. That stage, with its finds carried to nearby charges, lowered the first supercell's own state by 0.77 eV at +3 and 0.16 eV at +2. After all that, two more structures were supplied, since earlier runs suggested a lower state or a further stable charge. At +5 there was one that this study's own search had found and set aside, since atoms that it pushes outwards end in the far half of the first supercell. At +4 there was one that we had relaxed in PBEsol from the structure at the next charge. Each was relaxed in r²SCAN in the first supercell and, if it was sound there, in the larger one, which decides. At +5 and +4 it gave the only state that the defect holds by itself in r²SCAN. A form that had been set aside was also relaxed in PBEsol at any nearby charges that the defect held, and was supplied there only if it then seemed likely to win. At +5 one Li that has left its site ends 4.9 Å from the defect's centre in the first supercell. Such a form may be two defects that would part further in a crystal, and the size correction takes its charge as one point, so its energy is less sure than usual.", "Only the nearest neighbours are listed, so longer bonds may be left out.", "Every value leaves out spin–orbit coupling, which in r²SCAN narrows the host's gap by 0.12 eV (3%).", "The host was relaxed with its symmetry kept. On a coarser k-mesh that both codes took, VASP's gap with the supercell's PAW files differs from our DFT code's in HSE06 by −0.098 eV (−1.8%), and in DD-RSH-CAM by −0.198 eV (−3.0%). The conduction-band bottom is set by our DFT code's gap, so depths below it from VASP's cells would change by as much against VASP's own.", "DD-RSH-CAM's share of exact exchange comes from the electronic permittivity in r²SCAN, and wasn't made self-consistent. Fitted to the screening in the random-phase approximation on r²SCAN's bands, its inverse range is 1.42 Å⁻¹.", "The search can still miss a lower structure. In 91 settled defects of a random sample, twelve further random starting structures at each charge that they held lowered the least energy at some Fermi level by over 0.1 eV in 11, in r²SCAN's first supercell. The median of those falls was 0.4 eV (17% of the gap), and the largest 1.9 eV. Counting unstable charges too, 27 of 424 states fell by over 0.1 eV. This record's values include no such further random structures.", "At a charge of +2, the stage with random starts replaced the search's earlier state, for a gain of under 0.5 eV. That earlier state didn't go on to any larger supercell or hybrid, where it could be the lower. ", "To scale any error here, 0.1 eV is 1.8% of this crystal's gap in HSE06. The tests and other runs of ours that the methods' notes cite mostly used earlier builds of the programs."], "on r²SCAN": ["Aligned by the mean electrostatic potential, HSE06's valence-band top lies 0.72 eV below r²SCAN's, and its conduction-band bottom 0.38 eV above r²SCAN's, whose gap is 4.33 eV with the supercell's settings. Unless it is said below, a deep level stays put while those edges move, so its depth changes by that edge's shift.", "With r²SCAN, VASP also relaxed the states that are stable or nearly so in a larger supercell, of 190 atoms whose images lie 13.7 Å apart, and corrected them likewise. That changed their energies by −0.17 eV at +5, −0.02 eV at +4, −0.10 eV at +3, −0.08 eV at +2, −0.03 eV at +1, −0.10 eV at 0 and −0.13 eV at −1. The results include those changes, while the structures and the relaxation that follows a capture are the first cell's. Any other charge takes the change of the nearest one that was repeated. Counting from the valence-band top, the first cell alone gave (+5/+4) at 2.84 eV; (+4/+3) at 2.93 eV; (+3/+1) at 3.80 eV; (+1/−1) at 3.99 eV. A still larger cell might move the formation energy by up to as much again, either way.", "The level (+5/+3) takes more than one electron at once, but there the charge +4 lies 0.06 eV higher, so near that a negative U isn't shown. The level (+3/+1) takes more than one electron at once (negative U), and there the charge +2 lies 0.51 eV higher. The level (+1/−1) takes more than one electron at once, but there the charge 0 lies 0.02 eV higher, so near that a negative U isn't shown.", "At a charge of −1, it has 2 Li at 2.27 to 2.51 Å and 3 Ta at 2.38 to 2.90 Å, where O had 2 Ta at 1.91 to 2.07 Å and 2 Li at 2.04 to 2.28 Å, and lies 0.6 Å off the site, and one Li atom has moved 0.7 Å away from the defect's site. At a charge of +1, it has 1 O at 1.97 Å and 1 Li at 2.27 Å, where O had 2 Ta at 1.91 to 2.07 Å and 2 Li at 2.04 to 2.28 Å (of which 1 Li is now 2.54 Å away and 2 Ta are now 2.52 to 2.59 Å away), and lies 0.7 Å off the site, and one Li atom has moved 0.7 Å away from the defect's site. At a charge of +3, it has 2 O at 1.80 Å, where O had 2 Ta at 1.91 to 2.07 Å and 2 Li at 2.04 to 2.28 Å (of which 2 Li are now 2.92 to 2.95 Å away and 2 Ta are now 2.62 to 3.12 Å away), and lies 1.3 Å off the site, and one Ta atom has moved 1.6 Å away from the defect's site.", "At a charge of −1 the defect can capture a hole from the valence-band top, which frees 3.92 eV. The atoms then move, by 5.1 amu^½ Å in mass-weighted distance, and give 1.10 eV to phonons, so the emission peaks at 2.81 eV. Of that relaxation, 0.37 eV is the correction for the cell's size, mostly for the ions' polarisation beyond it. The motion and its forces are only those within the cell. By the forces that set off that motion, the phonons' mean energy is 53 meV, and so the Huang–Rhys factor is 21. That makes the band 0.57 eV wide at half its height in the cold, and 0.65 eV at 300 K. The two states' parabolas cross 1.8 eV up, which is the classical barrier to capture without light. Any error in HSE06's gap passes into these energies. This capture is at the level (0/−1), 3.92 eV above the valence-band top and 1.52 eV below the conduction-band bottom. That isn't among the levels above, since the state at a charge of 0 misses being stable by 0.02 eV where it comes nearest. In that state, with one unpaired electron and 56% of the atoms' spin on one As, it has 2 Li at 2.27 to 2.63 Å, 2 Ta at 2.43 to 2.46 Å and 1 O at 2.75 Å, where O had 2 Ta at 1.91 to 2.07 Å and 2 Li at 2.04 to 2.28 Å, and lies 0.6 Å off the site, and one Li atom has moved 0.8 Å away from the defect's site. Stiff modes rule the phonons' mean energy, so the Huang–Rhys factor is a lower bound. The hole is taken from its band's edge, though by this method it first traps itself in this crystal, by 0.79 eV, which would lower the zero-phonon line by as much. In our tests of an earlier version of this method in GaN, emission peaks were 0.15 to 0.9 eV too low, or 4 to 26% of its gap.", "At a charge of +5 the correction for the cell's size is 2.0 eV. It takes the charge as a point, and hasn't been tested here at so high a charge, so what rests on that state is less sure than usual. The study stops at a charge of +5, though the defect may have more electrons to lose. So a level may be missing, and the formation energy too high where the Fermi level is low.", "These numbers aren't settled, and are only for information. In mid-gap the formation energy came out at 0.78 eV.", "O₂ is taken as no richer than at 1000 K and 1 bar, and all else is at 0 K. With the Fermi level less than 2.56 eV above the valence-band top its energy is below zero, so it would form until it had pushed the Fermi level back.", "The size correction reaches 1.9 eV in the first supercell, so the energy at a charge of +5 is less sure. In such a compound of Ta, HSE06's gap may be too wide as well as too narrow, and the levels' depths err with it. The edges' error also passes into the formation energies of charged states, and of those with a shallow or localised carrier.", "The chemical potentials rest on energies at 0 K in r²SCAN, by our DFT code, of the elements, the host and any competing phases, each relaxed within its symmetry and searched for lower magnetic states in small cells. Those phases were picked from lists of known and predicted crystals by earlier calculations and learned potentials' estimates, so one may have been missed. Unmeasured cells that seem to be only the host with a little of the guest weren't counted."], "on HSE06": ["Our DFT code then relaxed the perfect cell and seven of the defect's structures in HSE06, on the same lattice. The perfect cell's atoms moved by up to 0.02 Å, which gained 0.08 eV, and the defect's structures were given the same moves beforehand. The valence-band top and the gap of 5.43 eV are HSE06's by our DFT code for the crystal's own cell, whose atoms were relaxed likewise, but on a k-mesh and with its symmetry kept. That narrowed the gap by 0.01 eV.", "At each structure's end our DFT code searched for a lower electronic state, with the net spin free. The atoms were held in that search, so it can miss a state that is lower only once they have moved. For the states that count it found none more than 0.03 eV lower.", "Last, this hybrid relaxed the defect straight from each supplied structure. At +5 and +4 that gave the state that counts, whose gain on relaxing is from there.", "With r²SCAN, VASP also relaxed the states that are stable or nearly so in a larger supercell, of 190 atoms whose images lie 13.7 Å apart, and corrected them likewise. That changed their energies by −0.17 eV at +5, −0.02 eV at +4, −0.10 eV at +3, −0.08 eV at +2, −0.03 eV at +1, −0.10 eV at 0 and −0.13 eV at −1. HSE06 wasn't run in that cell, and its energies at those charges are given the same changes. Any other charge takes the change of the nearest one that was repeated.", "As the Fermi level rises through the gap, the defect's charge goes from +5 to +3, then +1, then −1. (+5/+3) lies 2.92 eV above the valence-band top and 2.51 eV below the conduction-band bottom. It takes more than one electron at once, but there the charge +4 lies 0.07 eV higher, so near that a negative U isn't shown. (+3/+1) lies 3.92 eV above the valence-band top and 1.50 eV below the conduction-band bottom. It takes more than one electron at once (negative U), and there the charge +2 lies 0.58 eV higher. (+1/−1) lies 4.05 eV above the valence-band top and 1.38 eV below the conduction-band bottom. It takes more than one electron at once, but there the charge 0 lies 0.09 eV higher, so near that a negative U isn't shown.", "Counting from the valence-band top, the study from r²SCAN's energies, in HSE06's gap of 5.44 eV on r²SCAN's structure, has (+5/+3) at 2.92 eV; (+3/+1) at 3.83 eV; (+1/−1) at 3.94 eV.", "At a charge of −1, it has 2 Li at 2.28 to 2.50 Å and 3 Ta at 2.39 to 2.87 Å, where O had 2 Ta at 1.90 to 2.07 Å and 2 Li at 2.05 to 2.28 Å, and lies 0.6 Å off the site, and one Li atom has moved 0.7 Å away from the defect's site. At a charge of +1, it has 1 O at 1.95 Å and 1 Li at 2.26 Å, where O had 2 Ta at 1.90 to 2.07 Å and 2 Li at 2.05 to 2.28 Å (of which 1 Li is now 2.54 Å away and 2 Ta are now 2.52 to 2.62 Å away), and lies 0.8 Å off the site, and one Li atom has moved 0.7 Å away from the defect's site.", "The defect's own relaxation in HSE06 gained 0.08 eV at +5, 0.10 eV at +4, 0.04 eV at +3, 0.03 eV at +2, 0.04 eV at +1, 0.04 eV at 0 and 0.03 eV at −1.", "The following capture's numbers are only for information, and aren't settled, since one of its two states isn't counted as stable. At a charge of −1 the defect can capture a hole from the valence-band top, which frees 3.96 eV. The atoms then move, by 5.3 amu^½ Å in mass-weighted distance, and give 1.19 eV to phonons, so the emission peaks at 2.77 eV. Of that relaxation, 0.38 eV is the correction for the cell's size, mostly for the ions' polarisation beyond it. The motion and its forces are only those within the cell. By the forces that set off that motion, the phonons' mean energy is 53 meV, and so the Huang–Rhys factor is 23. That makes the band 0.59 eV wide at half its height in the cold, and 0.67 eV at 300 K. The two states' parabolas cross 1.6 eV up, which is the classical barrier to capture without light. Any error in HSE06's gap passes into these energies. This capture is at the level (0/−1), 3.96 eV above the valence-band top and 1.46 eV below the conduction-band bottom. That isn't among the levels above, since the state at a charge of 0 misses being stable by 0.09 eV where it comes nearest. In that state, with one unpaired electron and 55% of the atoms' spin on one As, it has 2 Li at 2.25 to 2.64 Å and 2 Ta at 2.44 to 2.51 Å, where O had 2 Ta at 1.90 to 2.07 Å and 2 Li at 2.05 to 2.28 Å, and lies 0.6 Å off the site, and one Li atom has moved 0.8 Å away from the defect's site.", "At a charge of +5 the correction for the cell's size is 1.1 eV. It takes the charge as a point, and hasn't been tested here at so high a charge, so what rests on that state is less sure than usual. The study stops at a charge of +5, though the defect may have more electrons to lose. So a level may be missing where the Fermi level is low.", "In such a compound of Ta, HSE06's gap may be too wide as well as too narrow, and the levels' depths err with it."], "on DD-RSH-CAM": ["Our DFT code then relaxed the perfect cell and seven of the defect's structures in DD-RSH-CAM, on the same lattice. The perfect cell's atoms moved by up to 0.04 Å, which gained 0.30 eV, and the defect's structures were given the same moves beforehand. The valence-band top and the gap of 6.54 eV are DD-RSH-CAM's by our DFT code for the crystal's own cell, whose atoms were relaxed likewise, but on a k-mesh and with its symmetry kept. That narrowed the gap by 0.01 eV. DD-RSH-CAM's share of exact exchange falls from 100% at short range to 22% at long range, which is the inverse of the crystal's electronic permittivity, and is half way between at 0.3 Å. Where a band edge is made of d levels whose shell isn't full, DD-RSH-CAM's gap can be far too wide: by 1 to 3 eV in the monoxides from MnO to NiO (Liu et al., 2020, J. Phys.: Condens. Matter 32, 015502). In our tests it is 0.7 eV too wide in TiO₂, whose shell is empty, and in LiCoO₂, whose cobalt has no moment, it is 6.5 eV where HSE06 gives 4.2.", "At each structure's end our DFT code searched for a lower electronic state, with the net spin free. The atoms were held in that search, so it can miss a state that is lower only once they have moved. For the states that count it found none more than 0.03 eV lower.", "Last, this hybrid relaxed the defect straight from each supplied structure. At +5 and +4 that gave the state that counts, whose gain on relaxing is from there.", "With r²SCAN, VASP also relaxed the states that are stable or nearly so in a larger supercell, of 190 atoms whose images lie 13.7 Å apart, and corrected them likewise. That changed their energies by −0.17 eV at +5, −0.02 eV at +4, −0.10 eV at +3, −0.08 eV at +2, −0.03 eV at +1, −0.10 eV at 0 and −0.13 eV at −1. DD-RSH-CAM wasn't run in that cell, and its energies at those charges are given the same changes. Any other charge takes the change of the nearest one that was repeated.", "As the Fermi level rises through the gap, the defect's charge goes from +5 to +3, then +1, then −1. (+5/+3) lies 3.64 eV above the valence-band top and 2.91 eV below the conduction-band bottom. It takes more than one electron at once, but there the charge +4 lies 0.01 eV higher, so near that a negative U isn't shown. (+3/+1) lies 4.74 eV above the valence-band top and 1.80 eV below the conduction-band bottom. It takes more than one electron at once (negative U), and there the charge +2 lies 0.65 eV higher. (+1/−1) lies 4.83 eV above the valence-band top and 1.71 eV below the conduction-band bottom. It takes more than one electron at once (negative U), and there the charge 0 lies 0.11 eV higher.", "Counting from the valence-band top, the study from r²SCAN's energies, in HSE06's gap of 5.4 eV, has (+5/+3) at 2.92 eV; (+3/+1) at 3.83 eV; (+1/−1) at 3.94 eV. That puts (+5/+3) 2.52 eV, (+3/+1) 1.60 eV and (+1/−1) 1.50 eV below HSE06's conduction-band bottom.", "At a charge of −1, it has 2 Li at 2.29 to 2.52 Å, 3 Ta at 2.40 to 2.84 Å and 1 O at 2.78 Å, where O had 2 Ta at 1.90 to 2.06 Å and 2 Li at 2.06 to 2.29 Å, and lies 0.7 Å off the site, and one Li atom has moved 0.7 Å away from the defect's site. At a charge of +1, it has 1 O at 1.91 Å and 1 Li at 2.27 Å, where O had 2 Ta at 1.90 to 2.06 Å and 2 Li at 2.06 to 2.29 Å (of which 1 Li is now 2.54 Å away and 2 Ta are now 2.53 to 2.64 Å away), and lies 0.8 Å off the site, and one Li atom has moved 0.8 Å away from the defect's site.", "The defect's own relaxation in DD-RSH-CAM gained 0.22 eV at +5, 0.20 eV at +4, 0.10 eV at +3, 0.09 eV at +2, 0.10 eV at +1, 0.08 eV at 0 and 0.08 eV at −1.", "The following capture's numbers are only for information, and aren't settled, since one of its two states isn't counted as stable. At a charge of −1 the defect can capture a hole from the valence-band top, which frees 4.72 eV. The atoms then move, by 5.6 amu^½ Å in mass-weighted distance, and give 1.27 eV to phonons, so the emission peaks at 3.45 eV. Of that relaxation, 0.39 eV is the correction for the cell's size, mostly for the ions' polarisation beyond it. The motion and its forces are only those within the cell. By the forces that set off that motion, the phonons' mean energy is 54 meV, and so the Huang–Rhys factor is 24. That makes the band 0.61 eV wide at half its height in the cold, and 0.70 eV at 300 K. The two states' parabolas cross 2.3 eV up, which is the classical barrier to capture without light. Any error in DD-RSH-CAM's gap passes into these energies. This capture is at the level (0/−1), 4.72 eV above the valence-band top and 1.82 eV below the conduction-band bottom. That isn't among the levels above, since the state at a charge of 0 misses being stable by 0.11 eV where it comes nearest. In that state, with one unpaired electron and 57% of the atoms' spin on one As, it has 2 Li at 2.27 to 2.65 Å, 2 Ta at 2.45 to 2.51 Å and 1 O at 2.76 Å, where O had 2 Ta at 1.90 to 2.06 Å and 2 Li at 2.06 to 2.29 Å, and lies 0.6 Å off the site, and one Li atom has moved 0.8 Å away from the defect's site.", "At a charge of +5 the correction for the cell's size is 1.0 eV. It takes the charge as a point, and hasn't been tested here at so high a charge, so what rests on that state is less sure than usual. The study stops at a charge of +5, though the defect may have more electrons to lose. So a level may be missing where the Fermi level is low."]}, "run_times": ["HSE06 single point, with a search for lower states, in our DFT code, 2 runs (80 atoms): 482 to 1,195 s each on 8 vCPUs (AMD EPYC, Intel Xeon).", "HSE06 relaxation, with a search for lower states, in our DFT code, 8 runs (80 atoms): 239 to 1,672 s each on 8 vCPUs (AMD EPYC, Intel Xeon).", "HSE06 band edges of the host in our DFT code (10 atoms): 16 s on 16 vCPUs (AMD EPYC).", "HSE06 relaxation of the host's own cell in our DFT code (10 atoms): 72 s on 8 vCPUs (Intel Xeon).", "HSE06 band edges of the host in our DFT code (10 atoms): 183 s on 8 vCPUs (Intel Xeon).", "DD-RSH-CAM single point, with a search for lower states, in our DFT code, 2 runs (80 atoms): 613 to 1,826 s each on 8 vCPUs (AMD EPYC, Intel Xeon).", "DD-RSH-CAM relaxation, with a search for lower states, in our DFT code, 8 runs (80 atoms): 610 to 4,983 s each on 8 vCPUs (AMD EPYC, Intel Xeon).", "DD-RSH-CAM band edges of the host in our DFT code (10 atoms): 32 s on 16 vCPUs (AMD EPYC).", "DD-RSH-CAM relaxation of the host's own cell in our DFT code (10 atoms): 115 s on 8 vCPUs (AMD EPYC).", "DD-RSH-CAM band edges of the host in our DFT code (10 atoms): 120 s on 8 vCPUs (AMD EPYC).", "HSE06 single point of a reference in our DFT code, 2 runs (2 atoms): 10 to 57 s each on 8 vCPUs (AMD EPYC).", "r²SCAN single point, with a search for lower states, in our DFT code, 5 runs (80 atoms): 42 to 105 s each on 8 vCPUs (AMD EPYC, Intel Xeon).", "r²SCAN single point of a reference in our DFT code, 2 runs (2 atoms): 6 to 9 s each on 8 vCPUs (AMD EPYC).", "G₀W₀ of the host in our DFT code (10 atoms): 7 s on 16 vCPUs (AMD EPYC).", "G₀W₀ of a doped supercell in our DFT code, 4 runs (80 atoms): 58 to 169 s each on 16 vCPUs (AMD EPYC, Intel Xeon)."]}